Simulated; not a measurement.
{"step": "CCC* → C2* + C*", "face": "tetragonal MoSi₂(112)", "about": "Part of a survey of atoms and small clusters of C, B, Si and P, some with N or O, which a precursor or co-reactant might leave in the thermal atomic layer deposition of MoSi2 on itself. The slab was cut from the crystal at rev-vdW-DF2's lattice (a = 3.215, c = 7.867 Å), and is 8.3 Å thick, with its lowest 57% of atoms held and Si outermost. In rev-vdW-DF2 it had the lowest surface energy of 19 endings of 9 low-index faces that aren't polar, each in its smallest cell, at chemical potentials midway between those of the film's equilibria with its two neighbouring solids. In rev-vdW-DF2's tests of this slab with Cl, CO and an adatom, a finer k-mesh than the energies' moved an energy of adsorption by up to 0.02 eV (1.8%), a wider cell (where the site was the same) by 0.03 eV (2.3%), and more held layers by 0.09 eV (7.4%), where the percentages are of those energies' mean size. Its outer atoms shift off their symmetric places, in patterns that lie within 0.02 eV a cell of one another. The film is taken to be this form of the crystal, though it may grow in another, or be amorphous.", "method": "Plane-wave PAW DFT in our DFT code. rev-vdW-DF2 made the structures and vibrations, from starts that learned potentials proposed, and r²SCAN+rVV10, optB88-vdW and RPBE are single points on those structures. optB88-vdW is close kin to rev-vdW-DF2, so their agreement shows little, and RPBE has no dispersion, so it binds large fragments too weakly. A star marks what is adsorbed. Each fragment is alone in its cell on a clean face, where a film that grows is crowded and rough. Energies are electronic, with no zero-point energy unless they say so. The slab is Mo24Si60, with its lowest 48 atoms held, in a cell of 1.24 nm² by 22.5 Å, with a dipole correction. Its k-mesh is 2×2 shifted for structures and 3×3 for energies, which are extrapolated from a Gaussian smearing of 0.2 eV. Each energy had a search for lower electronic states. rev-vdW-DF2's also tested for a magnet, and the other methods have spin only where it found one. Wavenumbers are with the slab held still, so by the reduced mass the stretch of a bond to one of its atoms is too low, by up to about half where that atom is much the lighter. Reactants and products are each at their lowest found, and apart, from runs that aren't among those timed here. Atoms count as bonded within 1.22 times the sum of their covalent radii plus 0.1 Å, and hollows of different stacking aren't told apart.", "search": "The learned potential PET-MAD began 18 scans and 40 guesses with the bonds half made, and refined the lowest, which it also tried at 24 other places. Another learned potential climbed from 32 copies of the lowest tops. DFT tried 3 of the lowest paths, and a lower one may exist. Moves between sites and conformers are taken to be faster than the step. One calculator jumped between all these structures, which is the likely cause of any warning on its trajectory's energy.", "known_errors": ["Against 15 barriers of small molecules on Ru, Rh, Ir and NiAl, derived from measurements (three are those of functionals that match molecular beams, one of them RPBE), the mean absolute error was 0.41 eV (46% of the mean size) in rev-vdW-DF2, 0.50 (55%) in r²SCAN+rVV10, 0.35 (39%) in optB88-vdW and 0.16 (18%) in RPBE. On average rev-vdW-DF2 put the 7 from the gas 0.56 eV (77%) too low, the 5 splittings on the surface 0.29 eV (31%) too low and the 3 recombinations 0.28 eV (22%) too high. In rev-vdW-DF2, 29 differences between them of over 0.2 eV (0.87 on average) were 58% off, and 86% had the right sign. So rev-vdW-DF2 missed our pass mark (0.2 eV and 25%, with differences under 50% off and 85% right in sign). RPBE met it. Trends between faces are barely tested. No measured case had a halogen, a precursor or a large ligand, or was on Mo or a silicide.", "No measured case had B, Si, P, a bare cluster or a C–C scission, and the error in an energy of formation grows with each atom.", "A random 162 steps were searched again on PET-MAD alone, about three times as hard and from another seed. In rev-vdW-DF2 its top was over 0.1 eV lower (about 14% of a typical barrier) in 24, and that much higher in 11. Only 10 of the lower ones were converged saddles that lead to the products, and those were at most 0.5 eV lower.", "As a test of the program alone, VASP made r²SCAN+rVV10 single points on the same structures for 1099 steps of smaller fragments without spin. Its barriers differed from our DFT code's by a mean 0.004 eV (0.6% of their mean size), and by at most 0.03."], "outcome": "The top is a saddle that was converged on DFT's forces, with a negative curvature along its mode. DFT relaxations from its two sides gave the structures before and after it. Those could stop at 0.05 eV/Å, so either may be a shelf and no true minimum.", "top_above_the_reactants_eV": {"rev-vdW-DF2": 1.75, "r²SCAN+rVV10": 1.99, "optB88-vdW": 1.78, "RPBE": 1.86, "range": "0.24 eV, 13% of their mean size (0.24 eV without RPBE)"}, "reaction_energy_eV": {"rev-vdW-DF2": 1.12, "r²SCAN+rVV10": 1.32, "optB88-vdW": 1.11, "RPBE": 1.15, "range": "0.21 eV, 18% of their mean size (0.21 eV without RPBE)", "signs": "agree"}, "rates": {"about": "By transition-state theory, at kT/h over the highest in free energy of the top and the two sides, with no tunnelling, diffusion or count of equivalent paths. Where two fragments meet, a constant is per site, and is to be multiplied by both coverages. The adsorbate's atoms vibrate harmonically on a rigid slab, with imaginary modes and those under 50 cm⁻¹ raised to that, which understates the entropy of what is loosely bound.", "°C": [200, 300, 400], "forward": {"rev-vdW-DF2_zero_point_change_to_the_top_eV": -0.08, "rev-vdW-DF2_prefactor_over_the_top_at_300_°C_per_s": "4.9e+12", "log10_rate_constant_per_s": {"rev-vdW-DF2": [-5.2, -2.0, 0.2], "r²SCAN+rVV10": [-7.7, -4.1, -1.6], "optB88-vdW": [-5.5, -2.3, 0.0], "RPBE": [-6.3, -2.9, -0.6], "range": [2.5, 2.1, 1.8], "range_without_RPBE": [2.5, 2.1, 1.8]}}, "backward": {"rev-vdW-DF2_zero_point_change_to_the_top_eV": -0.02, "rev-vdW-DF2_prefactor_over_the_top_at_300_°C_per_s": "6.2e+12", "log10_rate_constant_per_s": {"rev-vdW-DF2": [6.3, 7.5, 8.3], "r²SCAN+rVV10": [5.8, 7.1, 7.9], "optB88-vdW": [5.8, 7.0, 7.9], "RPBE": [5.4, 6.7, 7.7], "range": [0.9, 0.8, 0.6], "range_without_RPBE": [0.5, 0.5, 0.4]}}}, "in_rev-vdW-DF2": {"apart": {"CCC*": "C to 1 Mo and 2 Si; C to 1 Mo; C to 1 Mo and 1 Si", "C*": "C to 1 Mo and 2 Si", "C2*": "C to 1 Mo and 2 Si; C to 1 Mo and 1 Si"}, "along_the_path": {"before": {"eV_against_the_top_on_the_structures_mesh": -0.78, "parting_C2–C3_Å": 1.46, "bonded": "C to 1 Mo and 2 Si (×2); C to 1 Mo and 1 Si"}, "top": {"eV_against_the_top_on_the_structures_mesh": 0.0, "parting_C2–C3_Å": 2.03, "bonded": "C to 1 Mo and 2 Si; C to 1 Mo and 1 Si; C to 1 Mo and 3 Si"}, "after": {"eV_against_the_top_on_the_structures_mesh": -0.2, "parting_C2–C3_Å": 2.57, "bonded": "C to 1 Mo and 2 Si; C to 1 Mo and 1 Si; C to 1 Mo and 3 Si"}}, "at_the_top": {"bonds_to_the_slab_Å": {"C1–Si(s)": [1.92, 1.94], "C1–Mo(s)": [2.27], "C2–Si(s)": [1.81], "C2–Mo(s)": [2.2], "C3–Si(s)": [1.87, 1.9, 2.14], "C3–Mo(s)": [2.25]}, "own_bonds_Å": {"C1–C2": 1.39}, "bader_charge_e": -3.99, "bader_charges_e": {"C1": -1.31, "C2": -0.86, "C3": -1.82}, "work_function_eV": {"clean": 4.58, "with_it": 4.63}, "d_band_centre_of_the_bonded_atoms_when_clean_eV": -0.28, "largest_move_of_a_slab_atom_Å": 0.62, "wavenumbers_cm-1": "333i 319 436 444 499 552 615 758 1258", "structure_Å": "C1 0.00 0.00 0.70; C2 -1.22 -0.65 0.84; C3 -2.80 0.46 0.22; Mo(s) -1.16 0.01 -1.25; Si(s) 1.33 -0.87 -0.37; Si(s) 0.16 1.86 0.18; Si(s) -2.73 -1.44 0.21; Si(s) -3.58 0.86 -1.72; Si(s) -2.23 2.21 -0.06"}}, "doubts": ["Some of these results are doubtful; see the notes after them."], "notes_on_the_results": {"doubts": ["CCC* moves distant atoms of the slab by up to 0.52 Å, so its energy may include a change of the face itself.", "C* moves distant atoms of the slab by up to 0.43 Å, so its energy may include a change of the face itself."]}, "run_times": ["a search for a fragment's poses with the learned potential PET-MAD (87 atoms): 350 s on 16 vCPUs (AMD EPYC).", "a search for a step's saddles with the learned potential PET-MAD (87 atoms): 453 s on 16 vCPUs (AMD EPYC).", "rev-vdW-DF2 search for a saddle and its ends in our DFT code, with the learned potential PET-MAD choosing the steps (87 atoms): 732 s on 16 vCPUs (Intel Xeon).", "rev-vdW-DF2 relaxation of a slab in our DFT code (84 atoms): 23 s on 16 vCPUs (AMD EPYC).", "rev-vdW-DF2 single point on a slab in our DFT code, with a search for lower electronic states, 3 runs (84 to 87 atoms): 14 to 177 s each on 16 vCPUs (AMD EPYC).", "r²SCAN+rVV10 single point on a slab in our DFT code, with a search for lower electronic states, 2 runs (84 to 87 atoms): 67 to 96 s each on 16 vCPUs (AMD EPYC).", "optB88-vdW single point on a slab in our DFT code, with a search for lower electronic states, 2 runs (84 to 87 atoms): 36 to 99 s each on 16 vCPUs (AMD EPYC, Intel Xeon).", "RPBE single point on a slab in our DFT code, with a search for lower electronic states, 2 runs (84 to 87 atoms): 15 to 67 s each on 16 vCPUs (AMD EPYC, Intel Xeon).", "searches for saddles and their ends with a learned potential, and not DFT (87 atoms): 25 s on one shared H100.", "rev-vdW-DF2 force constants of an adsorbate by finite differences in our DFT code (87 atoms): 174 s on 16 vCPUs (AMD EPYC)."]}